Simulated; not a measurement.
{"formula": "Cs3Rb2CuSb2", "space_group": "R-3m", "property": "Bader charges", "method": {"name": "r²SCAN+rVV10, with Bader's analysis of the density", "program": "our DFT code", "known_error": "In our tests on over 100 crystals, our DFT code's and VASP's mean charges of an element differed by 0.01 e in the median, and by about 0.3 e at most, in perchlorates, where our DFT code's match a calculation with all the electrons."}, "notes": ["A Bader charge is not an oxidation state: in a salt it's usually smaller, and in an alloy it also counts how the atoms share the space.", "Our own script averages the atoms' charges, and gives any maximum of the density on a bond between two like atoms of a non-metal or metalloid to those atoms.", "The values leave out spin–orbit coupling.", "The remaining notes are on the crystal's structure and ground state.", "Without spin–orbit coupling, a narrow gap in r²SCAN+rVV10 of a compound of Sb, Te, Hg or Tl can be too wide as well as too narrow."], "values": {"mean_charges_e": {"Cs": 0.64, "Rb": 0.72, "Cu": -0.38, "Sb": -1.49}, "mean_basin_volumes_Å3": {"Cs": 40.0, "Rb": 33.3, "Cu": 28.8, "Sb": 59.7}}, "structure": {"cell": {"a": 6.281, "c": 29.402}, "sites": [["Cs", "3a", 0, 0, 0], ["Cs", "6c", 0, 0, 0.284], ["Rb", "6c", 0, 0, 0.1402], ["Cu", "3b", 0, 0, 0.5], ["Sb", "6c", 0, 0, 0.4161]], "relaxed_in": "r²SCAN+rVV10", "starting_structure": "a calculated one from the Open Quantum Materials Database"}, "ground_state": {"method": "r²SCAN+rVV10", "program": "our DFT code", "energy_above_hull_meV_per_atom": 38, "magnetic_order": "none"}, "notes_on_the_results": {"notes": ["The remaining notes are on the crystal's structure and ground state.", "The crystal lies 38 meV per atom above another structure of this formula, one from OQMD in space group R-3m too but with its atoms arranged differently."]}, "run_times": {"this_property": ["Our DFT code, r²SCAN+rVV10 single point with Bader charges (8 atoms, 108 k-points): 37 s on 4 vCPUs (Intel Xeon)."]}}